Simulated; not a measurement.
{"formula": "Na2MgCuH5", "space_group": "Cmc2_1", "property": "spin–orbit splittings at the band edges", "method": {"name": "r²SCAN with spin–orbit coupling", "program": "dft", "known_error": "In our tests on 11 semiconductors with no atom heavier than tellurium, r²SCAN's split-off energies were typically 5% under the measured ones (in Carrier and Wei, arXiv:cond-mat/0403409), while its gaps are usually too narrow, and its spin splittings have had only one test against measurement (Sakano et al., arXiv:1205.3005)."}, "notes": ["The bands, and so the gap, were made self-consistent with spin–orbit coupling, with no atom moved.", "Coordinates of k are in the reciprocal axes of the conventional cell.", "The remaining notes are on the crystal's structure and ground state.", "The gap in r²SCAN is typically 20 to 30% too narrow, by our tests."], "values": {"r²SCAN_gap_without_the_coupling_eV": 2.75, "r²SCAN_gap_with_the_coupling_eV": 2.7, "valence_top_at": "near k = (0.28, 1, 0)", "conduction_bottom_at": "near k = (0.44, 0, 0)", "valence_spin_splitting_meV": 75, "conduction_spin_splitting_meV": 9}, "structure": {"cell": {"a": 3.021, "b": 13.45, "c": 10.112}, "sites": [["Na", "4a", 0, 0.0957, 0], ["Na", "4a", 0, 0.1274, 0.3204], ["Mg", "4a", 0, 0.1956, 0.6239], ["Cu", "4a", 0, 0.4387, 0.2502], ["H", "4a", 0, 0.0413, 0.664], ["H", "4a", 0, 0.2999, 0.9939], ["H", "4a", 0, 0.3176, 0.2615], ["H", "4a", 0, 0.3339, 0.649], ["H", "4a", 0, 0.4984, 0.8832]], "relaxed_in": "r²SCAN", "starting_structure": "a calculated one from the Alexandria database"}, "ground_state": {"method": "r²SCAN", "program": "dft", "energy_above_hull_meV_per_atom": 34, "magnetic_order": "none"}, "notes_on_the_results": {"notes": ["Without the coupling, neither edge is a threefold level that lies clear of the other bands, so no split-off energy is given.", "Spins at the valence edge: the band's two branches lie 75 meV apart, with their spins along [0 1 0]. The edge is a valley away from the k-points at which time reversal makes them meet, so it has no linear coefficient.", "Spins at the conduction edge: the band's two branches lie 9.5 meV apart. The edge is a valley away from the k-points at which time reversal makes them meet, so it has no linear coefficient. Of such points the band comes nearest to the edge at the zone-boundary point k = (0.5, 0.5, 0), 70 meV higher, near which its branches part by 2αk, with α of 0.05 eV Å roughly along [1 0 0] and next to nothing across it."]}, "run_times": {"this_property": ["r²SCAN+SOC single point with band energies (18 atoms, 81 k-points, with a search for the band edges over many further k-points): 28 s on 16 vCPUs (Intel Xeon)."]}}